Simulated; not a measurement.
{"formula": "Mg5Se4S", "space_group": "Immm", "property": "point defect", "of": {"defect": "F on Se's site", "site": ["Se", "4j", 0.5, 0, 0.302]}, "method": {"name": "HSE06 supercell at one k-point, with the atoms held where r²SCAN left them after a search in PBEsol, and corrected for its size", "program": "VASP 6.6.1, with our DFT code for the band gap and the permittivities, and pydefect 0.10.1 for the correction"}, "notes": ["Charges from +1 to −1 were calculated, in a supercell of 60 atoms whose images lie 11.5 Å apart. There, at one mean-value k-point, away from Γ, VASP relaxed twelve defect structures with PBEsol, and then, with r²SCAN, the best at each charge that the defect held. A relaxation stops, often at its first step in the second functional, once it is predicted to gain under 4 meV more in the first or 8 meV in the second, and that gain is counted. One that runs out of steps may have up to 50 meV left. The size correction (after Kumagai and Oba) uses a static permittivity of 16.7 to 18.6 by axis. Of two sites it is on the one that is lowest at a charge of +1, by 0.09 eV in PBEsol. Its other charges were started only there, and on another site its levels may differ.", "Only the nearest neighbours are listed, so longer bonds may be left out.", "The remaining notes are on the crystal's structure and ground state.", "The gap in r²SCAN is typically 20 to 30% too narrow, by our tests."], "caution": "Some of these results are doubtful; see the notes after them.", "values": {"host_band_gap_eV": 2.69, "stable_charges": [1, 0], "transition_levels": [{"charges": "+1/0", "above_valence_band_eV": 2.68, "below_conduction_band_eV": 0.01, "kind": "shallow donor"}]}, "structure": {"cell": {"a": 3.83, "b": 5.422, "c": 19.167}, "sites": [["Mg", "2a", 0, 0, 0], ["Mg", "4i", 0, 0, 0.2016], ["Mg", "4i", 0, 0, 0.4055], ["Se", "4j", 0.5, 0, 0.0991], ["Se", "4j", 0.5, 0, 0.302], ["S", "2d", 0.5, 0, 0.5]], "relaxed_in": "r²SCAN", "starting_structure": "a calculated one from the Alexandria database"}, "ground_state": {"method": "r²SCAN", "program": "our DFT code", "energy_above_hull_meV_per_atom": 17, "magnetic_order": "none"}, "notes_on_the_results": {"notes": ["VASP then ran HSE06 on two of the defect's structures and on the perfect cell, with the atoms held. Those are the states that were stable in r²SCAN or might become so, and the hybrid hasn't tested any other charge. The valence-band top is the perfect cell's highest level, moved by r²SCAN's step from its k-point to the true top, and the gap of 2.7 eV is HSE06's by our DFT code.", "As the Fermi level rises through the gap, the defect's charge goes from +1 to 0. (+1/0) is shallow: no deeper state of its electron was found, and a hydrogen-like model with a calculated band mass of 0.32 free-electron masses binds it by roughly 0.014 eV. No negative state was found to be stable in the gap.", "Counting from the valence-band top, the study from r²SCAN's energies, in the same gap, has (+1/0) shallow, about 0.014 eV from the conduction-band bottom by a hydrogen-like model.", "At a charge of +1, it has 3 Mg at 2.13 to 2.19 Å, where Se had 6 Mg at 2.71 to 2.76 Å (of which 3 Mg are now 3.47 to 3.58 Å away), and lies 0.8 Å off the site.", "A shallow level's depth isn't the hybrid's own, since the model takes its mass and permittivity from the study in r²SCAN. HSE06 often makes so wide a gap too narrow, by a few tenths of an eV or, in the widest, by over 2 eV, so levels may lie further from one edge or both than is given, and one just inside the true gap may be missed."], "on_the_method": {"known_error": "Twenty donors' levels were 0.13 eV from measured ones on average, but the eight deeper than 0.1 eV were 0.3 off and the worst 1.2."}}, "run_times": {"this_property": ["Our DFT code, r²SCAN single point (10 atoms, 48 k-points): 8 s on 4 vCPUs (AMD EPYC).", "Our DFT code, HSE06 single point with band energies (10 atoms, 64 k-points, bands at 1 k-point): 61 s on 16 vCPUs (AMD EPYC).", "Our DFT code, r²SCAN single point with band energies (10 atoms, 144 k-points, bands at 4 k-points): 11 s on 4 vCPUs (AMD EPYC).", "Our DFT code, r²SCAN DFPT Γ-point phonons, permittivity and Born charges with their ground state (10 atoms, 80 k-points, further k-points of its own for the field's response): 34 s on 16 vCPUs (AMD EPYC).", "pydefect, finite-size charge corrections, 12 runs: 2 to 3 s each on 4 vCPUs, summing to 25 s.", "Its runs, timed or not, include those on the perfect crystal, and the semilocal search for the defect's structures."]}}